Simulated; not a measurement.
{"formula": "Ni3AlB", "space_group": "P6_3/mmc", "property": "electric field gradients and quadrupole couplings", "method": {"name": "r²SCAN", "program": "our DFT code", "known_error": "In our tests on 74 crystals, 83 quadrupole couplings of various elements lay typically 10% from the measured ones, and within 25% four times in five, though small ones can be far off."}, "notes": ["The gradients are for atoms at rest. Vzz is the tensor's principal value of largest size. A coupling is the size of eQVzz/h, for the isotope's tabulated quadrupole moment Q (Stone, IAEA, INDC(NDS)-0833, 2021).", "The gradient at Ni is less sure than the known error says. In our repeats of gradients over 0.3 × 10²¹ V/m² that passed our other checks, our DFT code's and VASP's sizes differed by over a quarter at 17 of 48 sites of Ni and 12 of 44 of Ir, against 4% of all others."], "caution": "Some of these results are doubtful; see the notes after them.", "structure": {"cell": {"a": 5.404, "c": 4.066}, "sites": [["Ni", "6h", 0.8187, 0.6374, 0.25], ["Al", "2c", "1/3", "2/3", 0.25], ["B", "2a", 0, 0, 0]], "relaxed_in": "r²SCAN", "starting_structure": "a calculated one from the Alexandria database"}, "values": {"sites": {"Ni": {"Vzz_1e21_V_per_m2": 2.09, "asymmetry": 0.02, "isotope": "61Ni", "quadrupole_coupling_size_MHz": 8.18, "highest_NQR_line_MHz": 4.09}, "Al": {"Vzz_1e21_V_per_m2": -3.3, "asymmetry": 0.0, "Vzz_axis": "along c", "isotope": "27Al", "quadrupole_coupling_size_MHz": 11.7, "highest_NQR_line_MHz": 3.51}, "B": {"Vzz_1e21_V_per_m2": 0.74, "asymmetry": 0.0, "isotope": "11B", "quadrupole_coupling_size_MHz": 0.722, "highest_NQR_line_MHz": 0.361}}}, "ground_state": {"method": "r²SCAN", "program": "our DFT code", "energy_above_hull_meV_per_atom": 101, "magnetic_order": "none"}, "notes_on_the_results": {"notes": ["By Löwdin's projections, Al's p orbital along the axis of Vzz holds 0.96 electrons, and the two across it 0.78 each on average. These counts move charge from anions to cations, so they compare only between sites with like neighbours, and to about 0.03 electron. In our tests an imbalance of under 0.2 electron followed the gradient poorly.", "At Ni and B, a coarser mesh of k-points may change the gradient by up to a quarter, or by 0.04 × 10²¹ V/m² where it is small."]}, "run_times": {"this_property": ["Our DFT code, r²SCAN single point with electric field gradients (10 atoms, 4,500 k-points): 11 s on 16 vCPUs (AMD EPYC).", "Our DFT code, r²SCAN single point with electric field gradients (10 atoms, 2,304 k-points): 24 s on 4 vCPUs (AMD EPYC).", "Our DFT code, r²SCAN single point (10 atoms, 972 k-points): 19 s on 4 vCPUs (AMD EPYC).", "Together these used 5.8 vCPU-minutes."]}}